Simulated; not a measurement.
{"formula": "NbInSb", "space_group": "Fddd", "property": "orbital make-up of the electronic states", "method": {"name": "r²SCAN, with Löwdin's projections of the states", "program": "our DFT code", "known_error": "In our tests on 61 crystals, our DFT code and VASP agreed within 0.05 eV on a centre and 1 point on a share nine times in ten, but another choice of orbitals often changes a share by 10 to 60% of itself, and typically moves a centre by 0.1 eV, or by 0.3 for an early metal's d and 0.7 for a metal's p."}, "notes": ["Our DFT code projects the states on free atoms' orbitals, made orthogonal by Löwdin's method, and our own script averages over energy, so counts and shares are approximate.", "A shell's centre is the mean energy of the middle 80% of its filled states, over all its element's atoms, and its marks are the means around their 10% and 90% points. Its count includes its share of the bonds, so a formally empty shell has one too.", "Energies are from the Fermi level, and states are counted down to −17 eV. A shell may have gaps between its marks, so its centre is a mean and needn't be a level. Weight in a distant band can pull a mark far out, and the centre too.", "Densities of states are of both spins, and are converged to about 5%, except beside narrow peaks and in dips. Those at the Fermi level are averaged over about 0.1 eV, so beside a steep edge they take in its tail.", "The rest of the states lies in shells that aren't named, such as most elements' outer s, or in no orbital, as between the atoms. Most metals' empty p shells aren't projected on, so their neighbours' counts and shares take in part of that weight.", "These states are calculated without spin–orbit coupling, which would split In 5p and Sb 5p."], "values": {"filled_shells": {"Nb 4d": {"electrons_per_atom": 4.4, "centre_eV": -1.92, "lower_mark_eV": -5.2, "upper_mark_eV": -0.4}, "In 5s": {"electrons_per_atom": 1.2, "centre_eV": -5.13, "lower_mark_eV": -7.3, "upper_mark_eV": -2.1}, "In 5p": {"electrons_per_atom": 1.9, "centre_eV": -2.89, "lower_mark_eV": null, "upper_mark_eV": -0.5}, "Sb 5s": {"electrons_per_atom": 1.6, "centre_eV": -9.34, "lower_mark_eV": -11.0, "upper_mark_eV": -4.7}, "Sb 5p": {"electrons_per_atom": 3.2, "centre_eV": -2.99, "lower_mark_eV": -6.3, "upper_mark_eV": -0.9}}, "states_at_the_fermi_level_per_eV_per_atom": 0.48, "mean_states_per_eV_per_atom_in_ranges_from_the_fermi_level": {"−1.5 to 0 eV": 0.84, "−0.3 to 0 eV": 0.61, "0 to 0.3 eV": 0.42, "0 to 1.5 eV": 0.45}, "shares_at_the_fermi_level_percent": {"Nb 4d": 59, "In 5p": 21, "Sb 5p": 14, "Sb 5s": 1, "In 5s": 1, "the rest": 4}, "states_at_the_fermi_level_per_eV_per_atom_of_its_element": {"Nb 4d": 0.86, "In 5s": 0.014, "In 5p": 0.3, "Sb 5s": 0.021, "Sb 5p": 0.2}}, "structure": {"origin_choice": 2, "cell": {"a": 5.466, "b": 9.928, "c": 19.872}, "sites": [["Nb", "16g", 0.125, 0.125, 0.2515], ["In", "16f", 0.125, 0.289, 0.125], ["Sb", "16g", 0.125, 0.125, 0.5498]], "relaxed_in": "r²SCAN", "starting_structure": "a calculated one from the Alexandria database"}, "ground_state": {"method": "r²SCAN", "program": "our DFT code", "energy_above_hull_meV_per_atom": 112, "magnetic_order": "none"}, "notes_on_the_results": {"notes": ["Part of In 5p lies far down, among the s bands, which pull its lower mark down to −8.6 eV, so that isn't given as a value.", "Within 1.5 eV of the Fermi level the density of states, per eV and atom and averaged over about 0.1 eV, is highest (1.18) at −1.45 eV. It stays above half of that from −1.83 to −0.63 eV, which reaches beyond those 1.5 eV. Within 1.5 eV of the Fermi level it is lowest (0.25) at +0.55 eV."]}, "run_times": {"this_property": ["Our DFT code, r²SCAN single point with density of states (12 atoms, 8×8×8 k-mesh, 14×14×14 k-mesh for the density of states): 1.9 min on 16 vCPUs (Intel Xeon)."]}}